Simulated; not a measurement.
{"formula": "ScPd", "space_group": "Pm-3m", "property": "relaxed structure and ground state", "method": {"name": "MS2", "program": "VASP 6.6.1", "in_general": "The crystal is relaxed with density functional theory in VASP, a plane-wave PAW code, using MS2, a meta-GGA functional, with spin. DFT starts from a learned potential's guess (PET-MAD or PET-OMat) where that lies near the starting structure, and from the starting structure too where the guess goes far. A few collinear magnetic orders are tried wherever a moment survives, and the relaxation keeps the starting symmetry unless such an order lowers it. All this is at 0 K, for perfectly ordered crystals, without zero-point energy, spin–orbit coupling, a Hubbard U or long-range dispersion forces. VASP gives the energies, forces and stresses, and our own optimiser moves the atoms and the cell, with the stress corrected for the finite cutoff. In our tests, runs on one structure settled in states up to 0.17 eV per atom apart, and volumes were up to 8% too small."}, "structure": {"cell": {"a": 3.288}, "sites": [["Sc", "1a", 0, 0, 0], ["Pd", "1b", 0.5, 0.5, 0.5]], "relaxed_in": "MS2", "starting_structure": "a measured one from the Crystallography Open Database", "before_relaxation": {"space_group": "Pm-3m", "cell": {"a": 3.283}, "sites": [["Sc", "1a", 0, 0, 0], ["Pd", "1b", 0.5, 0.5, 0.5]]}}, "values": {"volume_Å3_per_atom": 17.78, "density_g_per_cm3": 7.07, "formation_energy_eV_per_atom": -0.872, "band_gap_eV": 0.0, "magnetic_order": "none"}, "measured": ["Measured at an unlisted temperature: a = 3.283 Å (Transactions of the Metallurgical Society of AIME 224, 1082, 1962; COD 1523179). The relaxed volume is 0.5% larger."], "notes_on_the_results": {"notes": ["Relaxed ScPd: space group Pm-3m, 2 atoms in the primitive cell, 17.78 Å³ per atom, 7.07 g/cm³", "Neighbours: Sc has 8 Pd at 2.85 Å and 6 Sc at 3.29 Å. Pd has 8 Sc at 2.85 Å and 6 Pd at 3.29 Å.", "Formation energy: −0.872 eV per atom, from hcp Sc (space group P6_3/mmc, ferromagnetic in MS2, unlike the real metal) and fcc Pd (space group Fm-3m, ferromagnetic in MS2, unlike the real metal).", "Magnetism: no moments. No lower state came from starting with parallel spins.", "Band gap (MS2): none, so it is a metal. The density of states at the Fermi level, averaged over about 0.1 eV, is 0.60 per eV per atom."]}, "run_times": {"this_calculation": ["VASP, MS2 single point, 3 runs (2 atoms, light settings): from 27 s (128 k-points, spin-polarised) to 55 s (1,024 k-points, spin-polarised) on 4 vCPUs (AMD EPYC), summing to 1.9 min.", "The learned potential PET-OMat, finite-difference Hessian to precondition DFT's relaxation, 2 runs (2 atoms): 9 s each on 4 vCPUs (AMD EPYC).", "VASP, MS2 relaxation, 2 runs (2 atoms, 3 steps): 80 s (1,372 k-points) and 2.5 min (3,456 k-points) on 4 vCPUs (AMD EPYC).", "VASP, MS2 single point with band energies (2 atoms, 1,372 k-points, bands at 118 k-points): 58 s on 4 vCPUs (Intel Xeon).", "Together these used 28 vCPU-minutes."]}}